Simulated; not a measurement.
{"formula": "MnP2O7", "space_group": "P2_1/c", "property": "altermagnetism and spin splitting", "method": {"name": "r²SCAN+U (U = 1.7 eV on Mn)", "program": "dft", "known_error": "Its classing of a given order agreed with a second analysis for all 137 antiferromagnets in our tests, so it is as sure as the calculated order and structure."}, "notes": ["In the calculated order, spins are opposed in all of the Mn–Mn pairs at 4.80 Å and in none at 4.92 Å. The real crystal's pattern can be another.", "The remaining notes are on the crystal's structure and ground state.", "In our tests on oxides, the gap in r²SCAN with a U missed measured ones by 0.5 eV on average, and was about as often too wide as too narrow.", "r²SCAN+U can choose the wrong magnetic order, or give one to a crystal that really has none."], "structure": {"cell": {"a": 4.801, "b": 12.35, "c": 9.007, "beta": 120.79}, "sites": [["Mn", "4e", 0.1236, 0.1491, 0.3416], ["P", "4e", 0.2767, 0.6953, 0.5607], ["P", "4e", 0.3883, 0.0186, 0.6967], ["O", "4e", 0.0218, 0.1878, 0.1184], ["O", "4e", 0.1708, 0.533, 0.2554], ["O", "4e", 0.2066, 0.7391, 0.1808], ["O", "4e", 0.2105, 0.1076, 0.5643], ["O", "4e", 0.3326, 0.5737, 0.6325], ["O", "4e", 0.4153, 0.2307, 0.9336], ["O", "4e", 0.4631, 0.0629, 0.3666]], "relaxed_in": "r²SCAN+U (U = 1.7 eV on Mn)", "starting_structure": "a calculated one from the Materials Project"}, "values": {"is_altermagnet": false, "largest_spin_moment_within_a_sphere_μB": 2.55, "best_other_order_less_best_altermagnet_meV_per_magnetic_atom": -3.5}, "ground_state": {"method": "r²SCAN+U", "program": "dft", "energy_above_hull_meV_per_atom": 0, "magnetic_order": "antiferromagnetic"}, "notes_on_the_results": {"notes": ["It isn't an altermagnet, since a translation takes one spin's atoms to the other's, which makes the two spins' bands the same at every k-point. Of the orders that were searched, the best altermagnet lies 3.5 meV per Mn higher. That compares the best order of each sort on the structure and k-points of the search's rougher runs, and so leaves out what each gains by relaxing."]}}